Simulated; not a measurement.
{"formula": "Sn3(PO4)2", "space_group": "P2_1/c", "property": "effective masses", "method": {"name": "r²SCAN without spin–orbit coupling or phonons, as the bare bands' conductivity masses, averaged over each edge's carriers at 300 K", "program": "The DFT code and BoltzTraP2 26.3.1", "known_error": "In our tests against HSE06 with spin–orbit coupling, r²SCAN's mean masses were 8% off for the electrons of 12 semiconductors and 13% off for the holes of nine, which were mostly too light."}, "notes": ["A carrier's mass is the harmonic mean over directions.", "The distance to the next band is the least at one k-point, among the states within 0.1 eV of the edge.", "Coordinates of k are in the reciprocal axes of the conventional cell.", "The remaining notes are on the crystal's structure and ground state.", "The gap in r²SCAN is typically 20 to 30% too narrow, by our tests."], "values": {"electron_mass_mₑ": 1.1, "electron_masses_by_direction_mₑ": {"at 4° from [10−1]": 0.92, "along b": 1.1, "at 19° from [101]": 1.3}, "electron_density_of_states_mass_mₑ": 1.6, "effective_density_of_conduction_states_at_300_K_per_cm3": 5.3e+19, "conduction_bottom_at": "near k = (0.48, 0.41, 0)", "distance_to_the_next_conduction_band_eV": 0.0, "hole_mass_mₑ": 1.7, "hole_masses_by_direction_mₑ": {"at 2° from [101]": 1.1, "along b": 2.1, "at 24° from [10−1]": 2.9}, "hole_density_of_states_mass_mₑ": 2.4, "effective_density_of_valence_states_at_300_K_per_cm3": 9.1e+19, "valence_top_at": "near k = (0.22, 0, 0)", "distance_to_the_next_valence_band_eV": 0.0}, "structure": {"cell": {"a": 11.161, "b": 4.864, "c": 16.607, "beta": 93.48}, "sites": [["Sn", "4e", 0.0242, 0.2188, 0.3654], ["Sn", "4e", 0.3021, 0.7535, 0.7849], ["Sn", "4e", 0.3563, 0.1278, 0.5368], ["P", "4e", 0.1493, 0.694, 0.4753], ["P", "4e", 0.4775, 0.2197, 0.8515], ["O", "4e", 0.0529, 0.6722, 0.9178], ["O", "4e", 0.1241, 0.7353, 0.5644], ["O", "4e", 0.1505, 0.1165, 0.9542], ["O", "4e", 0.2751, 0.6872, 0.9623], ["O", "4e", 0.3713, 0.1473, 0.3031], ["O", "4e", 0.4, 0.7053, 0.179], ["O", "4e", 0.4556, 0.5917, 0.3513], ["O", "4e", 0.4858, 0.1703, 0.4403]], "relaxed_in": "r²SCAN", "starting_structure": "a measured one from the Crystallography Open Database"}, "ground_state": {"method": "r²SCAN", "program": "dft", "energy_above_hull_meV_per_atom": 0, "magnetic_order": "none"}, "notes_on_the_results": {"notes": ["The remaining notes are on the crystal's structure and ground state.", "An estimate puts this formula's other structure higher. It rests on a stored DFT result in the DFT code's r²SCAN+rVV10, shifted by a fit to the scale of the DFT code's r²SCAN. Only the shift depends on a structure that a learned potential relaxed."]}, "run_times": {"this_property": ["r²SCAN single point with band energies, 7 runs (52 atoms, 12 k-points): from 14 s (bands at 2 k-points) to 2.5 min (bands at 320 k-points) on 16 vCPUs (AMD EPYC), summing to 11 min.", "BoltzTraP2, band interpolation and Boltzmann transport (52 atoms, 12 bands, 635 irreducible k-points): 10 s on 4 vCPUs (AMD EPYC).", "Together these used 3.0 vCPU-hours."]}}